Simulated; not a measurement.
{"formula": "AuSbSe", "space_group": "Pm", "property": "electric field gradients and quadrupole couplings", "method": {"name": "r²SCAN", "program": "dft", "known_error": "These runs use's own PAW data, which differ from the ground state's."}, "notes": ["The gradients are for atoms at rest. Vzz is the tensor's principal value of largest size. A coupling is the size of eQVzz/h, for the isotope's tabulated quadrupole moment Q (Stone, IAEA, INDC(NDS)-0833, 2021). A site's number counts its element's sites in the structure's order.", "Spin–orbit coupling is left out, which can move the gradients at and beside Au and Sb. In our tests it moved some heavy elements' by next to nothing, and Bi's in Bi₂Se₃ by over half."], "caution": "Some of these results are doubtful; see the notes after them.", "values": {"sites": {"Au1": {"Vzz_1e21_V_per_m2": -21.7, "asymmetry": 0.9, "Vzz_axis": "along its bonds to Sb and Se", "isotope": "197Au", "quadrupole_coupling_size_MHz": 287, "highest_NQR_line_MHz": 161}, "Au2": {"Vzz_1e21_V_per_m2": 22.4, "asymmetry": 0.66, "Vzz_axis": "at 90° to its shortest bond (to Se)", "isotope": "197Au", "quadrupole_coupling_size_MHz": 296, "highest_NQR_line_MHz": 158}, "Sb1": {"Vzz_1e21_V_per_m2": 27.5, "asymmetry": 0.11, "isotope": "121Sb", "quadrupole_coupling_size_MHz": 361, "highest_NQR_line_MHz": 108}, "Sb2": {"Vzz_1e21_V_per_m2": -32.2, "asymmetry": 0.45, "isotope": "121Sb", "quadrupole_coupling_size_MHz": 423, "highest_NQR_line_MHz": 122}, "Se1": {"Vzz_1e21_V_per_m2": -11.5, "asymmetry": 0.13}, "Se2": {"Vzz_1e21_V_per_m2": -10.4, "asymmetry": 0.41}}}, "structure": {"cell": {"a": 4.29, "b": 5.616, "c": 6.338, "beta": 109.63}, "sites": [["Au", "1a", 0, 0, 0], ["Au", "1b", 0.3374, 0.5, 0.6608], ["Sb", "1a", 0.3027, 0, 0.6973], ["Sb", "1b", 0.6336, 0.5, 0.3559], ["Se", "1a", 0.7343, 0, 0.3118], ["Se", "1b", 0.083, 0.5, 0.983]], "relaxed_in": "r²SCAN", "starting_structure": "a calculated one from the Alexandria database"}, "ground_state": {"method": "r²SCAN", "program": "dft", "energy_above_hull_meV_per_atom": 86, "magnetic_order": "none"}, "notes_on_the_results": {"notes": ["By Löwdin's projections in the DFT code, Au1's d orbitals hold 9.63 electrons, and dxy + dx²−y² − (dxz + dyz)/2 − dz² is +0.12, with z along the axis of Vzz; Au2's d orbitals hold 9.60 electrons, and dxy + dx²−y² − (dxz + dyz)/2 − dz² is −0.14, with z along the axis of Vzz. These counts move charge from anions to cations, so they compare only between sites with like neighbours, and to about 0.03 electron. A positive imbalance makes Vzz more positive, but uneven p orbitals, which aren't counted, often outweigh it.", "The gradient at Au1 and Au2 is less sure than the known error says. Those of linear gold(I) were 11 to 38% too small, and those of square-planar gold(III) up to 1.9 mm/s off, most of all where the measured one is near zero.", "At Sb1, Sb2, Se1 and Se2, a coarser mesh of k-points may change the gradient by up to a quarter, or by 0.04 × 10²¹ V/m² where it is small.", "Where the asymmetry is near 1, Vzz's sign and axis say little.", "The remaining notes are on the crystal's structure and ground state.", "The crystal lies 86 meV per atom above another structure of this formula, one built by analogy with a form of AuSbTe, in space group C2/c."]}, "run_times": {"this_property": ["r²SCAN single point with electric field gradients (6 atoms, 2,800 k-points): 47 s on 16 vCPUs (Intel Xeon).", "r²SCAN single point with electric field gradients on a coarser k-mesh as a check (6 atoms, 1,296 k-points): 2.4 min on 4 vCPUs (Intel Xeon).", "r²SCAN single point (6 atoms, 648 k-points): 2.0 min on 4 vCPUs (Intel Xeon).", "Together these used 30 vCPU-minutes."]}}